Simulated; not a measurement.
{"formula": "YMnCo4", "space_group": "F-43m", "property": "magnetic moments under pressure", "method": {"name": "r²SCAN, from cells of slightly less and more volume with the shape and atoms relaxed, at 0 K", "program": "dft", "known_error": "In our tests of r²SCAN on three strongly magnetic metals, the net moment's fall with pressure was within 12% of the measured one in two of them, but three times too small in YFe₂, and in 29 crystals whose d ln m/d ln V was 1 or more, another meta-GGA found no magnetic order in half, and typically differed by a factor of two in the rest."}, "notes": ["The remaining notes are on the crystal's structure and ground state.", "r²SCAN puts the magnetic metals Cr, Fe and Co too low in energy beside many of their compounds, so one that has been made can seem unstable, most of all where that element is among its competing phases.", "r²SCAN can give a metal moments that are too large, or that the real one lacks, and can choose the wrong order."], "caution": "Some of these results are doubtful; see the notes after them.", "values": {"log_moment_slope_with_log_volume": 0.58, "hydrostatic_bulk_modulus_GPa": 138}, "structure": {"cell": {"a": 6.945}, "sites": [["Y", "4a", 0, 0, 0], ["Mn", "4c", 0.25, 0.25, 0.25], ["Co", "16e", 0.6242, 0.6242, 0.6242]], "relaxed_in": "r²SCAN", "starting_structure": "a calculated one from the Alexandria database"}, "ground_state": {"method": "r²SCAN", "program": "dft", "energy_above_hull_meV_per_atom": 32, "magnetic_order": "ferromagnetic"}, "notes_on_the_results": {"notes": ["With 2% less and more volume (steps of 0.02 in ln V), and the shape and atoms relaxed, in the same magnetic order, the pressure changes by +2.89 and −2.65 GPa, which is a bulk modulus of 138 GPa.", "The integral of the spin density's size, which is 2.09 μB per atom, changes by −1.18% when squeezed and by +1.15% when stretched, so d ln m/d ln V is 0.58. The net moment changes by −0.069 and +0.065 μB per formula unit.", "Its elastic constants didn't settle whether the structure is mechanically stable, and these results are for it with its symmetry kept.", "The remaining notes are on the crystal's structure and ground state.", "The search of magnetic orders also led to another form, with space group I-4m2 and 13.95 Å³ per atom, which is 4 meV per atom lower."]}, "run_times": {"this_property": ["r²SCAN relaxation in a fixed cell, 3 runs (6 atoms, 1,024 k-points, spin-polarised, 3 steps): 8 to 10 s each on 16 vCPUs (AMD EPYC), summing to 27 s."]}}